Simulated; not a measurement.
{"series": "Responses to fields and strains: AlN, in a cell of 48 formula units, as a film", "what_changes": "the strain", "about": "These values are gathered from the members' own records, and the series may have further members that aren't given here. A pair of members is compared in the methods that have both. The methods disagree on it if two put it in opposite orders, each by more than any stated margin, and it's otherwise too close to tell if one is within that margin. Signs are counted likewise. A percentage is null where the mean size is within the margin. Agreement between methods doesn't show that they're right.", "quantities": [{"quantity": "the wurtzite phase's static permittivity along c", "methods_and_checks": ["DFT, for one domain at 0 K, from structures that the learned potential PET-MAD proposed. Each functional has its own relaxations. Against measurements, the static permittivity of stress-free cells in r²SCAN+rVV10 had errors of −35 to +15% (9 values) in AlN and its alloys."], "members": [{"member": "-3%", "r²SCAN+rVV10": 8.66, "r²SCAN": 8.69, "PBEsol": 9.24, "LDA": 9.0}, {"member": "-2%", "r²SCAN+rVV10": 8.81, "r²SCAN": 8.84, "PBEsol": 9.41, "LDA": 9.16}, {"member": "-1%", "r²SCAN+rVV10": 8.97, "r²SCAN": 9.0, "PBEsol": 9.59, "LDA": 9.34}, {"member": "0%", "r²SCAN+rVV10": 9.15, "r²SCAN": 9.17, "PBEsol": 9.8, "LDA": 9.53}, {"member": "1%", "r²SCAN+rVV10": 9.34, "r²SCAN": 9.35, "PBEsol": 10.02, "LDA": 9.75}, {"member": "2%", "r²SCAN+rVV10": 9.54, "r²SCAN": 9.54, "PBEsol": 10.27, "LDA": 9.99}, {"member": "3%", "r²SCAN+rVV10": 9.77, "r²SCAN": 9.76, "PBEsol": 10.56, "LDA": 10.27}], "agreement": {"margin": 0.05, "all methods": {"on_each_member's_sign": {"agree": 7, "disagree": 0}, "on_each_pair's_order": {"agree": 21, "disagree": 0}}, "r²SCAN against r²SCAN+rVV10": {"on_each_member's_sign": {"agree": 7, "disagree": 0}, "on_each_pair's_order": {"agree": 21, "disagree": 0}, "mean_difference": 0.0157, "mean_absolute_difference_as_percent_of_the_mean_size": 0.2, "mean_absolute_difference_in_changes_between_members_as_percent_of_their_mean_size": 3.9}, "PBEsol against r²SCAN+rVV10": {"on_each_member's_sign": {"agree": 7, "disagree": 0}, "on_each_pair's_order": {"agree": 21, "disagree": 0}, "mean_difference": 0.664, "mean_absolute_difference_as_percent_of_the_mean_size": 7.2, "mean_absolute_difference_in_changes_between_members_as_percent_of_their_mean_size": 18.4}, "LDA against r²SCAN+rVV10": {"on_each_member's_sign": {"agree": 7, "disagree": 0}, "on_each_pair's_order": {"agree": 21, "disagree": 0}, "mean_difference": 0.4, "mean_absolute_difference_as_percent_of_the_mean_size": 4.4, "mean_absolute_difference_in_changes_between_members_as_percent_of_their_mean_size": 14.0}}}, {"quantity": "the wurtzite phase's e33, in C/m²", "methods_and_checks": ["DFT, for one domain at 0 K, from structures that the learned potential PET-MAD proposed. Each functional has its own relaxations. Against measurements, the constants e of stress-free cells in r²SCAN+rVV10 had errors of −13 to +24% (14 values) in AlN and its alloys."], "members": [{"member": "-3%", "r²SCAN+rVV10": 1.03, "r²SCAN": 0.98, "PBEsol": 1.08, "LDA": 1.14}, {"member": "-2%", "r²SCAN+rVV10": 1.18, "r²SCAN": 1.13, "PBEsol": 1.24, "LDA": 1.3}, {"member": "-1%", "r²SCAN+rVV10": 1.34, "r²SCAN": 1.29, "PBEsol": 1.4, "LDA": 1.46}, {"member": "0%", "r²SCAN+rVV10": 1.51, "r²SCAN": 1.47, "PBEsol": 1.59, "LDA": 1.65}, {"member": "1%", "r²SCAN+rVV10": 1.69, "r²SCAN": 1.65, "PBEsol": 1.78, "LDA": 1.84}, {"member": "2%", "r²SCAN+rVV10": 1.9, "r²SCAN": 1.85, "PBEsol": 2.0, "LDA": 2.07}, {"member": "3%", "r²SCAN+rVV10": 2.13, "r²SCAN": 2.08, "PBEsol": 2.25, "LDA": 2.32}], "agreement": {"margin": 0.015, "all methods": {"on_each_member's_sign": {"agree": 7, "disagree": 0}, "on_each_pair's_order": {"agree": 21, "disagree": 0}}, "r²SCAN against r²SCAN+rVV10": {"on_each_member's_sign": {"agree": 7, "disagree": 0}, "on_each_pair's_order": {"agree": 21, "disagree": 0}, "mean_difference": -0.0471, "mean_absolute_difference_as_percent_of_the_mean_size": 3.1, "mean_absolute_difference_in_changes_between_members_as_percent_of_their_mean_size": 1.0}, "PBEsol against r²SCAN+rVV10": {"on_each_member's_sign": {"agree": 7, "disagree": 0}, "on_each_pair's_order": {"agree": 21, "disagree": 0}, "mean_difference": 0.08, "mean_absolute_difference_as_percent_of_the_mean_size": 5.2, "mean_absolute_difference_in_changes_between_members_as_percent_of_their_mean_size": 6.3}, "LDA against r²SCAN+rVV10": {"on_each_member's_sign": {"agree": 7, "disagree": 0}, "on_each_pair's_order": {"agree": 21, "disagree": 0}, "mean_difference": 0.143, "mean_absolute_difference_as_percent_of_the_mean_size": 9.3, "mean_absolute_difference_in_changes_between_members_as_percent_of_their_mean_size": 7.3}}}, {"quantity": "the wurtzite phase's d33 with its plane clamped, in pm/V", "methods_and_checks": ["DFT, for one domain at 0 K, from structures that the learned potential PET-MAD proposed. Each functional has its own relaxations. Against measurements, the constants d of stress-free cells in r²SCAN+rVV10 had errors of −22 to +28% (9 values) in AlN and its alloys."], "members": [{"member": "-3%", "r²SCAN+rVV10": 2.17, "r²SCAN": 2.08, "PBEsol": 2.45, "LDA": 2.47}, {"member": "-2%", "r²SCAN+rVV10": 2.65, "r²SCAN": 2.56, "PBEsol": 3.0, "LDA": 3.0}, {"member": "-1%", "r²SCAN+rVV10": 3.23, "r²SCAN": 3.13, "PBEsol": 3.67, "LDA": 3.65}, {"member": "0%", "r²SCAN+rVV10": 3.93, "r²SCAN": 3.82, "PBEsol": 4.48, "LDA": 4.44}, {"member": "1%", "r²SCAN+rVV10": 4.78, "r²SCAN": 4.65, "PBEsol": 5.5, "LDA": 5.43}, {"member": "2%", "r²SCAN+rVV10": 5.85, "r²SCAN": 5.7, "PBEsol": 6.8, "LDA": 6.71}, {"member": "3%", "r²SCAN+rVV10": 7.27, "r²SCAN": 7.08, "PBEsol": 8.55, "LDA": 8.44}], "agreement": {"margin": 0.05, "all methods": {"on_each_member's_sign": {"agree": 7, "disagree": 0}, "on_each_pair's_order": {"agree": 21, "disagree": 0}}, "r²SCAN against r²SCAN+rVV10": {"on_each_member's_sign": {"agree": 7, "disagree": 0}, "on_each_pair's_order": {"agree": 21, "disagree": 0}, "mean_difference": -0.123, "mean_absolute_difference_as_percent_of_the_mean_size": 2.9, "mean_absolute_difference_in_changes_between_members_as_percent_of_their_mean_size": 1.9}, "PBEsol against r²SCAN+rVV10": {"on_each_member's_sign": {"agree": 7, "disagree": 0}, "on_each_pair's_order": {"agree": 21, "disagree": 0}, "mean_difference": 0.653, "mean_absolute_difference_as_percent_of_the_mean_size": 15.3, "mean_absolute_difference_in_changes_between_members_as_percent_of_their_mean_size": 19.3}, "LDA against r²SCAN+rVV10": {"on_each_member's_sign": {"agree": 7, "disagree": 0}, "on_each_pair's_order": {"agree": 21, "disagree": 0}, "mean_difference": 0.609, "mean_absolute_difference_as_percent_of_the_mean_size": 14.3, "mean_absolute_difference_in_changes_between_members_as_percent_of_their_mean_size": 16.6}}}, {"quantity": "the wurtzite phase's thickness coupling kt², in %", "methods_and_checks": ["DFT, for one domain at 0 K, from structures that the learned potential PET-MAD proposed. Each functional has its own relaxations. Against measurements, the coupling of stress-free cells in r²SCAN+rVV10 had errors of −4 to +94% (7 values) in AlN and its alloys."], "members": [{"member": "-3%", "r²SCAN+rVV10": 2.8, "r²SCAN": 2.6, "PBEsol": 3.1, "LDA": 3.4}, {"member": "-2%", "r²SCAN+rVV10": 3.9, "r²SCAN": 3.6, "PBEsol": 4.3, "LDA": 4.6}, {"member": "-1%", "r²SCAN+rVV10": 5.2, "r²SCAN": 4.8, "PBEsol": 5.7, "LDA": 6.1}, {"member": "0%", "r²SCAN+rVV10": 6.8, "r²SCAN": 6.5, "PBEsol": 7.6, "LDA": 8.0}, {"member": "1%", "r²SCAN+rVV10": 8.9, "r²SCAN": 8.5, "PBEsol": 10.0, "LDA": 10.4}, {"member": "2%", "r²SCAN+rVV10": 11.6, "r²SCAN": 11.1, "PBEsol": 13.0, "LDA": 13.6}, {"member": "3%", "r²SCAN+rVV10": 15.2, "r²SCAN": 14.6, "PBEsol": 17.1, "LDA": 17.7}], "agreement": {"margin": 0.15, "all methods": {"on_each_member's_sign": {"agree": 7, "disagree": 0}, "on_each_pair's_order": {"agree": 21, "disagree": 0}}, "r²SCAN against r²SCAN+rVV10": {"on_each_member's_sign": {"agree": 7, "disagree": 0}, "on_each_pair's_order": {"agree": 21, "disagree": 0}, "mean_difference": -0.386, "mean_absolute_difference_as_percent_of_the_mean_size": 5.0, "mean_absolute_difference_in_changes_between_members_as_percent_of_their_mean_size": 3.0}, "PBEsol against r²SCAN+rVV10": {"on_each_member's_sign": {"agree": 7, "disagree": 0}, "on_each_pair's_order": {"agree": 21, "disagree": 0}, "mean_difference": 0.914, "mean_absolute_difference_as_percent_of_the_mean_size": 11.8, "mean_absolute_difference_in_changes_between_members_as_percent_of_their_mean_size": 13.1}, "LDA against r²SCAN+rVV10": {"on_each_member's_sign": {"agree": 7, "disagree": 0}, "on_each_pair's_order": {"agree": 21, "disagree": 0}, "mean_difference": 1.34, "mean_absolute_difference_as_percent_of_the_mean_size": 17.3, "mean_absolute_difference_in_changes_between_members_as_percent_of_their_mean_size": 15.8}}}, {"quantity": "the wurtzite phase's C33, in GPa", "methods_and_checks": ["DFT, for one domain at 0 K, from structures that the learned potential PET-MAD proposed. Each functional has its own relaxations. Against measurements, the stiffness of stress-free cells in r²SCAN+rVV10 had errors of −16 to +14% (19 values) in AlN and its alloys."], "members": [{"member": "-3%", "r²SCAN+rVV10": 475.0, "r²SCAN": 473.0, "PBEsol": 441.0, "LDA": 463.0}, {"member": "-2%", "r²SCAN+rVV10": 444.0, "r²SCAN": 443.0, "PBEsol": 412.0, "LDA": 432.0}, {"member": "-1%", "r²SCAN+rVV10": 414.0, "r²SCAN": 413.0, "PBEsol": 383.0, "LDA": 401.0}, {"member": "0%", "r²SCAN+rVV10": 384.0, "r²SCAN": 384.0, "PBEsol": 354.0, "LDA": 371.0}, {"member": "1%", "r²SCAN+rVV10": 355.0, "r²SCAN": 355.0, "PBEsol": 325.0, "LDA": 340.0}, {"member": "2%", "r²SCAN+rVV10": 324.0, "r²SCAN": 325.0, "PBEsol": 295.0, "LDA": 308.0}, {"member": "3%", "r²SCAN+rVV10": 293.0, "r²SCAN": 294.0, "PBEsol": 264.0, "LDA": 275.0}], "agreement": {"margin": 1.5, "all methods": {"on_each_member's_sign": {"agree": 7, "disagree": 0}, "on_each_pair's_order": {"agree": 21, "disagree": 0}}, "r²SCAN against r²SCAN+rVV10": {"on_each_member's_sign": {"agree": 7, "disagree": 0}, "on_each_pair's_order": {"agree": 21, "disagree": 0}, "mean_difference": -0.286, "mean_absolute_difference_as_percent_of_the_mean_size": 0.2, "mean_absolute_difference_in_changes_between_members_as_percent_of_their_mean_size": 1.7}, "PBEsol against r²SCAN+rVV10": {"on_each_member's_sign": {"agree": 7, "disagree": 0}, "on_each_pair's_order": {"agree": 21, "disagree": 0}, "mean_difference": -30.7, "mean_absolute_difference_as_percent_of_the_mean_size": 8.0, "mean_absolute_difference_in_changes_between_members_as_percent_of_their_mean_size": 2.6}, "LDA against r²SCAN+rVV10": {"on_each_member's_sign": {"agree": 7, "disagree": 0}, "on_each_pair's_order": {"agree": 21, "disagree": 0}, "mean_difference": -14.1, "mean_absolute_difference_as_percent_of_the_mean_size": 3.7, "mean_absolute_difference_in_changes_between_members_as_percent_of_their_mean_size": 3.3}}}]}